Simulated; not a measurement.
{"formula": "VWCrRh9", "space_group": "R3m", "property": "magnetic ground state among collinear orders", "method": {"name": "r²SCAN", "program": "dft", "known_error": "On metals of V to Ni other than oxides and halides in our tests, it told rightly whether a magnet has a net moment or is an antiferromagnet in 82 of 96, made strong magnets' net moments 14% too large on average, and gave moments to 13 of 22 that have no magnetic order. Its competing phases and elements may have used any of our builds. Put on one zero, their energies agreed within 0.13 meV per atom in nine of ten, but about one magnetic run in fifty ended in another state."}, "notes": ["The moments are spins alone, and a site's is that within a sphere whose radius is about 0.4 of its atom's shortest bond.", "A label such as Rh1 counts that element's sites, in the structure's order.", "The values with spin–orbit coupling rest on a further run, with no atom moved and the spins started along c. All the others leave it out.", "The polarisation is averaged over about 0.1 eV.", "Moments that are too large can reverse the polarisation's sign, as they do in iron.", "r²SCAN puts the magnetic metals Cr, Fe and Co too low in energy beside many of their compounds, so one that has been made can seem unstable, most of all where that element is among its competing phases.", "In our tests r²SCAN made most magnetic metals' net moments too large, a few by over half. A weak moment can be several times too large, and even a large one may not be real."], "caution": "Some of these results are doubtful; see the notes after them.", "structure": {"cell": {"a": 5.398, "c": 19.559}, "sites": [["V", "3a", 0, 0, 0], ["W", "3a", 0, 0, 0.2186], ["Cr", "3a", 0, 0, 0.7796], ["Rh", "9b", 0.1679, 0.8321, 0.109], ["Rh", "9b", 0.1662, 0.8338, 0.3311], ["Rh", "9b", 0.1678, 0.8322, 0.5552]], "relaxed_in": "r²SCAN", "starting_structure": "a calculated one, made by putting other elements into a structure from the Materials Project or the Crystallography Open Database and relaxing it with the learned potential PET-OMat"}, "values": {"magnetic_order": "ferrimagnetic", "kind_of_order_is_decided_in_this_method": true, "net_moment_μB_per_formula_unit": 1.68, "magnetisation_T": 0.12, "site_moments_μB": {"V": -0.37, "Cr": 2.7, "Rh1": -0.08, "Rh2": -0.05, "Rh3": -0.09}, "spin_polarisation_at_fermi_level_percent": 26, "with_spin_orbit": {"sizes_of_spin_moments_μB": {"V": 0.31, "Cr": 2.7}, "net_spin_moment_μB_per_formula_unit": 1.72}, "without_it_on_the_same_k_points": {"sizes_of_spin_moments_μB": {"V": 0.3, "Cr": 2.7}, "net_spin_moment_μB_per_formula_unit": 1.73}, "list_of_orders": [{"order": "parallel spins on Cr with V opposed", "energy_meV_per_magnetic_atom": 0}, {"order": "spins opposed in none of the Cr–Cr pairs at 5.40 Å and all at 7.23 Å", "energy_meV_per_magnetic_atom": 11.1}, {"order": "spins opposed in 1/3 of the Cr–Cr pairs at 5.40 Å and 1/6 at 7.23 Å", "energy_meV_per_magnetic_atom": 33}, {"order": "spins opposed in 2/3 of the Cr–Cr pairs at 5.40 Å and 1/3 at 7.23 Å", "energy_meV_per_magnetic_atom": 94}]}, "ground_state": {"method": "r²SCAN", "program": "dft", "energy_above_hull_meV_per_atom": 17}, "notes_on_the_results": {"notes": ["By their coarse meshes of k-points, the list's energies can be several meV off.", "This is the lowest state found from seven collinear starts. The list's distances and energies, per Cr, are from rougher runs with fewer k-points, on the structure relaxed from parallel spins. With the full k-points, and relaxed only where that promised a gain, the best other state whose large spins aren't parallel lies 15.7 meV per Cr higher. The list leaves out further states, from +109 up."]}}